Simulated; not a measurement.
{"formula": "CePmO2Te", "space_group": "I4mm", "property": "band gap", "method": {"name": "HSE06, without phonons or spin–orbit coupling", "program": "our DFT code", "known_error": "We have no test on such magnets, and in our tests on 44 magnetic insulators of 3d metals HSE06 missed the measured gap by 0.7 eV on average."}, "notes": ["The least direct gap is taken within one spin.", "Real 4f levels can lie within the gap, and absorb light below it.", "Spin–orbit coupling, which is left out, splits a partly filled f shell, and may change this gap markedly.", "Coordinates of k are in the reciprocal axes of the conventional cell.", "The remaining notes are on the crystal's structure and ground state.", "Pm is calculated as trivalent, with its 4f electrons held in the core, so their moment and levels are left out. Its PAW file is pslibrary's, regenerated with an added f projector that was set by agreement with VASP.", "r²SCAN leaves the 4f electron of trivalent Ce at the Fermi level, which can make an insulator a metal. A partly filled 4f shell has several states in r²SCAN, and a calculation can end in one that is up to 0.1 eV per atom above the lowest.", "The ground state's values with spin–orbit coupling are our DFT code's without it, plus the changes that VASP finds in r²SCAN, since our DFT code can't add it with our PAW files that hold 4f electrons in the core.", "r²SCAN can choose the wrong magnetic order, or give one to a crystal that really has none."], "caution": "The crystal's structure or ground state is in some doubt; see the notes after the results.", "values": {"band_gap_eV": 2.4, "gap_type": "indirect", "valence_top_at": "Γ", "conduction_bottom_at": "zone-boundary point k = (0.5, 0.5, 0)", "least_direct_gap_eV": 2.7, "least_direct_gap_at": "zone-boundary point k = (0.5, 0.5, 0)", "band_gap_with_spin_orbit_eV": null}, "structure": {"cell": {"a": 4.054, "c": 12.901}, "sites": [["Ce", "2a", 0, 0, 0], ["Pm", "2a", 0, 0, 0.3191], ["O", "4b", 0, 0.5, 0.4087], ["Te", "2a", 0, 0, 0.6623]], "relaxed_in": "r²SCAN", "starting_structure": "a calculated one from the Alexandria database"}, "ground_state": {"method": "r²SCAN", "program": "our DFT code", "energy_above_hull_meV_per_atom": 0, "band_gap_eV": 0.59, "band_gap_with_spin_orbit_eV": 0.54, "magnetic_order_without_the_4f_moments_of_Pm": "ferromagnetic", "kind_of_order_is_decided_in_this_method": false}, "notes_on_the_results": {"notes": ["Both edges belong to the majority spin.", "HSE06 with spin–orbit coupling isn't set up here for magnets. The change that the coupling makes in VASP's r²SCAN would leave a gap of 2.35 eV, but what it does to this partly filled shell there needn't hold in HSE06.", "The remaining notes are on the crystal's structure and ground state.", "The magnetic order is undecided, since an order that lay near or below parallel spins in rougher runs has no final run on this structure.", "A distortion to a lower symmetry strains the crystal by up to 0.3% and shifts atoms by up to 0.03 Å, which is averaged out in the structure that is given.", "The ground state's band edges weren't searched for again with spin–orbit coupling, so its gap with that may be too wide."]}, "run_times": {"this_property": ["Our DFT code, HSE06 single point with band energies (5 atoms, 64 k-points, bands at 5 k-points, spin-polarised): 6.8 min on 16 vCPUs (Intel Xeon)."]}}